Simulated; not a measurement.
{"formula": "InHfSbO6", "space_group": "P-31c", "property": "effective masses", "method": {"name": "r²SCAN without spin–orbit coupling or phonons, as the bare bands' conductivity masses, averaged over each edge's carriers at 300 K", "program": "The DFT code and BoltzTraP2 26.3.1", "known_error": "We have no test on bands as narrow as its holes', whose masses depend strongly on the functional, and whose real carriers often hop as small polarons, while in our tests the electrons' masses of 12 semiconductors were 8% off HSE06's."}, "notes": ["A carrier's mass is the harmonic mean over directions.", "The distance to the next band is the least at one k-point, among the states within 0.1 eV of the edge.", "Coordinates of k are in the reciprocal axes of the conventional cell.", "The remaining notes are on the crystal's structure and ground state.", "The gap in r²SCAN is typically 20 to 30% too narrow, by our tests."], "caution": "Some of these results are doubtful; see the notes after them.", "structure": {"cell": {"a": 5.314, "c": 9.111}, "sites": [["In", "2b", 0, 0, 0], ["Hf", "2c", "1/3", "2/3", 0.25], ["Sb", "2d", "2/3", "1/3", 0.25], ["O", "12i", 0.0134, 0.3552, 0.6325]], "relaxed_in": "r²SCAN", "starting_structure": "a calculated one from the Alexandria database"}, "values": {"electron_mass_mₑ": 0.34, "electron_masses_by_direction_mₑ": {"in the ab plane": 0.32, "along c": 0.37}, "electron_density_of_states_mass_mₑ": 0.33, "effective_density_of_conduction_states_at_300_K_per_cm3": 4.8e+18, "conduction_bottom_at": "Γ", "distance_to_the_next_conduction_band_eV": 1.35, "hole_mass_mₑ": 4.6, "hole_masses_by_direction_mₑ": {"in the ab plane": 12, "along c": 2.1}, "hole_density_of_states_mass_mₑ": 17, "effective_density_of_valence_states_at_300_K_per_cm3": 1.7e+21, "valence_top_at": "near k = (0.46, −0.23, 0.33)", "distance_to_the_next_valence_band_eV": 0.0}, "ground_state": {"method": "r²SCAN", "program": "dft", "energy_above_hull_meV_per_atom": 107, "magnetic_order": "none"}, "notes_on_the_results": {"notes": ["HSE06 puts the valence top at Γ, so the holes' masses may differ from these."]}, "run_times": {"this_property": ["r²SCAN single point with band energies, 3 runs (18 atoms, 48 k-points): from 9 s (bands at 1 k-point) to 16 s (bands at 40 k-points) on 4 vCPUs (AMD EPYC), summing to 35 s.", "r²SCAN single point with band energies, 4 runs (18 atoms, 48 k-points): from 16 s (bands at 253 k-points) to 29 s (bands at 320 k-points) on 16 vCPUs, summing to 79 s.", "BoltzTraP2, band interpolation and Boltzmann transport (18 atoms, 6 bands, 527 irreducible k-points): 30 s on 4 vCPUs (Intel Xeon).", "Together these used 25 vCPU-minutes."]}}